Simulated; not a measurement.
{"formula": "Ti4Co5Zn", "space_group": "P4/mmm", "property": "electric field gradients and quadrupole couplings", "method": {"name": "r²SCAN", "program": "dft", "known_error": "In our tests on 74 crystals, none a known magnet or with a U, 83 quadrupole couplings lay typically 10% from the measured ones, but small ones can be far off, and in four salts with nearly degenerate d orbitals Fe's Mössbauer splittings were mostly 1.6 to 3 times too large."}, "notes": ["The gradients are for atoms at rest. Vzz is the tensor's principal value of largest size. A coupling is the size of eQVzz/h, for the isotope's tabulated quadrupole moment Q (Stone, IAEA, INDC(NDS)-0833, 2021). A site's number counts its element's sites in the structure's order.", "The gradients are those of the magnetic state, whose order, uneven filling of the orbitals or slight distortion can give a site a gradient or an asymmetry that the structure's symmetry forbids. Where it makes a site's atoms differ, the largest is given. An NQR line leaves out the hyperfine field of that order, which would split it.", "The remaining notes are on the crystal's structure and ground state.", "r²SCAN puts the magnetic metals Cr, Fe and Co too low in energy beside many of their compounds, so one that has been made can seem unstable, most of all where that element is among its competing phases.", "r²SCAN can give a metal moments that are too large, or that the real one lacks, and can choose the wrong order."], "caution": "Some of these results are doubtful; see the notes after them.", "structure": {"cell": {"a": 2.984, "c": 14.561}, "sites": [["Ti", "2g", 0, 0, 0.103], ["Ti", "2g", 0, 0, 0.3091], ["Co", "1c", 0.5, 0.5, 0], ["Co", "2h", 0.5, 0.5, 0.2052], ["Co", "2h", 0.5, 0.5, 0.4026], ["Zn", "1b", 0, 0, 0.5]], "relaxed_in": "r²SCAN", "starting_structure": "a calculated one from the Alexandria database"}, "values": {"sites": {"Ti1": {"Vzz_1e21_V_per_m2": 0.04, "asymmetry": 0.0, "isotope": "49Ti", "quadrupole_coupling_size_MHz": 0.24, "highest_NQR_line_MHz": 0.051}, "Ti2": {"Vzz_1e21_V_per_m2": 0.96, "asymmetry": 0.0, "isotope": "49Ti", "quadrupole_coupling_size_MHz": 5.74, "highest_NQR_line_MHz": 1.23}, "Co1": {"Vzz_1e21_V_per_m2": 0.34, "asymmetry": 0.0, "Vzz_axis": "along c", "isotope": "59Co", "quadrupole_coupling_size_MHz": 3.42, "highest_NQR_line_MHz": 0.734}, "Co2": {"Vzz_1e21_V_per_m2": -0.28, "asymmetry": 0.0, "Vzz_axis": "along c (towards a neighbouring Co)", "isotope": "59Co", "quadrupole_coupling_size_MHz": 2.8, "highest_NQR_line_MHz": 0.601}, "Co3": {"Vzz_1e21_V_per_m2": -1.81, "asymmetry": 0.0, "Vzz_axis": "along c", "isotope": "59Co", "quadrupole_coupling_size_MHz": 18.4, "highest_NQR_line_MHz": 3.95}, "Zn": {"Vzz_1e21_V_per_m2": -2.07, "asymmetry": 0.0, "isotope": "67Zn", "quadrupole_coupling_size_MHz": 6.11, "highest_NQR_line_MHz": 1.83}}}, "ground_state": {"method": "r²SCAN", "program": "dft", "energy_above_hull_meV_per_atom": 20, "magnetic_order": "antiferromagnetic"}, "notes_on_the_results": {"notes": ["At Co1, a coarser mesh of k-points changes the gradient by 11%.", "By Löwdin's projections, Co1's d orbitals hold 7.78 electrons, and dxy + dx²−y² − (dxz + dyz)/2 − dz² is 0.00, with z along the axis of Vzz; Co2's d orbitals hold 7.79 electrons, and dxy + dx²−y² − (dxz + dyz)/2 − dz² is +0.01, with z along the axis of Vzz; Co3's d orbitals hold 7.93 electrons, and dxy + dx²−y² − (dxz + dyz)/2 − dz² is −0.01, with z along the axis of Vzz. These counts move charge from anions to cations, so they compare only between sites with like neighbours, and to about 0.03 electron. A positive imbalance makes Vzz more positive, but uneven p orbitals, which aren't counted, often outweigh it.", "At Ti1, Ti2 and Zn, a coarser mesh of k-points may change the gradient by up to a quarter, or by 0.04 × 10²¹ V/m² where it is small."]}, "run_times": {"this_property": ["r²SCAN single point with electric field gradients, 2 runs (20 atoms, spin-polarised): 44 s (338 k-points) and 66 s (900 k-points) on 16 vCPUs (AMD EPYC).", "r²SCAN single point (20 atoms, 338 k-points, spin-polarised): 56 s on 16 vCPUs (AMD EPYC).", "Together these used 44 vCPU-minutes."]}}